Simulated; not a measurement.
{"formula": "ScTa2Fe3", "space_group": "P4/mmm", "property": "Bader charges", "method": {"name": "r²SCAN, with Bader's analysis of the density", "program": "our DFT code", "known_error": "In our tests on over 100 crystals, our DFT code's and VASP's mean charges of an element differed by 0.01 e in the median, and by about 0.3 e at most, in perchlorates, where our DFT code's match a calculation with all the electrons."}, "notes": ["Sites are numbered by element in the order of the structure's list, and are given only where an element's atoms differ by 0.05 e or more.", "A Bader charge is not an oxidation state: in a salt it's usually smaller, and in an alloy it also counts how the atoms share the space.", "Our own script averages the atoms' charges, and gives any maximum of the density on a bond between two like atoms of a non-metal or metalloid to those atoms.", "Electrons between the atoms, as in an electride, count as an atom's unless the density has a maximum there.", "The values leave out spin–orbit coupling.", "The remaining notes are on the crystal's structure and ground state.", "r²SCAN puts the magnetic metals Cr, Fe and Co too low in energy beside many of their compounds, so one that has been made can seem unstable, most of all where that element is among its competing phases.", "r²SCAN can give a metal moments that are too large, or that the real one lacks, and can choose the wrong order."], "caution": "The crystal's structure or ground state is in some doubt; see the notes after the results.", "structure": {"cell": {"a": 3.055, "c": 9.435}, "sites": [["Sc", "1a", 0, 0, 0], ["Ta", "2g", 0, 0, 0.3338], ["Fe", "1d", 0.5, 0.5, 0.5], ["Fe", "2h", 0.5, 0.5, 0.1868]], "relaxed_in": "r²SCAN", "starting_structure": "a calculated one from the Alexandria database"}, "values": {"mean_charges_e": {"Sc": 1.41, "Ta": 0.84, "Fe": -1.03}, "charges_of_unlike_sites_e": {"Fe1": -0.78, "Fe2": -1.15}, "mean_basin_volumes_Å3": {"Sc": 10.9, "Ta": 14.6, "Fe": 16.0}}, "ground_state": {"method": "r²SCAN", "program": "our DFT code", "energy_above_hull_meV_per_atom": 75, "magnetic_order": "antiferromagnetic"}, "notes_on_the_results": {"notes": ["The remaining notes are on the crystal's structure and ground state.", "In its magnetic order, a distortion strains the crystal by up to 1.0%, which is averaged out in the structure that is given."]}, "run_times": {"this_property": ["Our DFT code, r²SCAN single point with Bader charges (12 atoms, 512 k-points, spin-polarised): 79 s on 16 vCPUs (AMD EPYC)."]}}